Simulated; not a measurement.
{"formula": "Na2PoCl6", "space_group": "Pnnm", "property": "Bader charges", "method": {"name": "r²SCAN+rVV10, with Bader's analysis of the density", "program": "our DFT code", "known_error": "In our tests on over 100 crystals, our DFT code's and VASP's mean charges of an element differed by 0.01 e in the median, and by about 0.3 e at most, in perchlorates, where our DFT code's match a calculation with all the electrons."}, "notes": ["A Bader charge is not an oxidation state: in a salt it's usually smaller, and in an alloy it also counts how the atoms share the space.", "Our own script averages the atoms' charges, and gives any maximum of the density on a bond between two like atoms of a non-metal or metalloid to those atoms.", "The values leave out spin–orbit coupling.", "The remaining notes are on the crystal's structure and ground state.", "Nearly all the compounds of Po from which the hull is built are copies of like elements' compounds, so a missing competing phase is likelier than usual.", "Without spin–orbit coupling, the gap in r²SCAN+rVV10 of a compound of Pb, Bi or Po can be far wider than the real one, as it is in PbTe and Bi₂Te₃.", "With spin–orbit coupling a gap in r²SCAN+rVV10 is usually too narrow, so it needn't be nearer the real one than the gap without."], "values": {"mean_charges_e": {"Na": 0.88, "Po": 2.03, "Cl": -0.63}, "mean_basin_volumes_Å3": {"Na": 9.1, "Po": 18.5, "Cl": 34.3}}, "structure": {"cell": {"a": 6.134, "b": 6.929, "c": 11.575}, "sites": [["Na", "4e", 0, 0, 0.1755], ["Po", "2c", 0, 0.5, 0], ["Cl", "4g", 0.2393, 0.1878, 0], ["Cl", "8h", 0.2391, 0.666, 0.1586]], "relaxed_in": "r²SCAN+rVV10", "starting_structure": "a guess, made by putting other elements into another crystal's structure, with its cell estimated from like compounds, by learned potentials and a fit to DFT's volumes"}, "ground_state": {"method": "r²SCAN+rVV10", "program": "our DFT code", "energy_above_hull_meV_per_atom": 0, "magnetic_order": "none"}, "run_times": {"this_property": ["Our DFT code, r²SCAN+rVV10 single point with Bader charges (18 atoms, 72 k-points): 13 s on 16 vCPUs (Intel Xeon)."]}}